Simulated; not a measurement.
{"material": "amorphous Al₀.₈La₀.₂O₁.₂₉N₀.₁₄ on GaN", "family": "amorphous insulators on GaN and silicon carbide", "design": {"channel": "GaN", "host": "Al", "guest": "La", "share": 0.2, "nitrogen": 0.1}, "what": "one cell of amorphous Al₀.₈La₀.₂O₁.₂₉N₀.₁₄", "formula": "Al39La10N7O63", "method": "Quenched from the melt with the learned potential PET-MAD, which also gave the vibrations, and relaxed with its cell in r²SCAN (our DFT code). The gap with vibrations is from one snapshot, so its difference from the gap at rest is noisy. A gap is at Γ. It passes over one filled level for every 20 anions, and up to as many empty ones that are spread over fewer than ten atoms. The optical permittivity is from r²SCAN in VASP.", "check_against_measurements": {"summary": "Barriers for holes were compared with 18 photoemission values from three groups, mostly of simple oxides on GaN. A change of insulator within one group's values was 0.63 eV off, against 1.03 eV for predicting no change, but among the metal oxides alone it was hardly better than predicting no change. Barriers for electrons failed the same check (1.6 eV off, no better than no change), and oxynitrides, the interface's own dipole and the other properties are unchecked.", "properties": {"barrier for holes": {"bar": "missed, with an error in a change of 0.63 eV, where 0.5 was allowed and predicting no change gives 1.03", "least_change_taken_as_resolved": "0.65 eV"}}, "failed": {"barrier for electrons": "an error in a change of 1.63 eV, against a bar of 0.50 and 1.60 for predicting no change"}}, "known_limit": "Against 12 measured cases on GaN and SiC, ten of this method's conduction edges were within about 0.8 eV, as often high as low. MgO's was about 3 eV too low, and that of an oxide of Al and Ti 1.5 eV too high. So a change in the barrier for electrons between insulators was no better than predicting none.", "caveats": ["By our own rule, a cell is partly crystallised if its cations' strongest Bragg peak is over half a perfect crystal's. Glassy ones have 0.15 to 0.4 of it, and some lie between.", "The hybrid's gaps of these glasses can miss those of real films by about 2 eV either way. Silica's is 9.9 eV against a measured 8.9 (Afanas'ev and Stesmans, 2000), and MgO's barriers on GaN are 2.3 eV for holes and 0.1 for electrons, against a measured 1.2 and 2.8 (Supardan and colleagues, 2019)."], "quench_ps": 13.8, "partly_crystallised": false, "gap_ev": {"r2scan": 3.94, "hse06": 4.908, "dielectric_dependent_pbe0": 6.182, "dielectric_dependent_pbe0_with_vibrations": 5.8}, "cations": {"Al": {"anions_around": 4.179, "median_bond_angstrom": 1.793}, "La": {"anions_around": 7.2, "median_bond_angstrom": 2.533}}, "largest_force_left_ev_angstrom": 0.049, "structure_from_learned_potential": {"lattice_angstrom": [[11.483, 0.0, 0.0], [0.0, 11.483, 0.0], [0.0, 0.0, 11.483]], "sites_fractional": [["La", 0.4554, 0.8964, 0.4456], ["Al", 0.644, 0.8968, 0.2428], ["Al", 0.4291, 0.3203, 0.5167], ["Al", 0.8657, 0.8068, 0.3481], ["La", 0.2077, 0.7854, 0.9061], ["O", 0.333, 0.7342, 0.1147], ["O", 0.6189, 0.5314, 0.3474], ["O", 0.3333, 0.6846, 0.6576], ["O", 0.619, 0.2738, 0.2742], ["Al", 0.8541, 0.4034, 0.1796], ["O", 0.9296, 0.0685, 0.659], ["Al", 0.4087, 0.6145, 0.5421], ["O", 0.4995, 0.8438, 0.2272], ["N", 0.5245, 0.7091, 0.4943], ["Al", 0.3622, 0.4047, 0.7191], ["Al", 0.2592, 0.4633, 0.3796], ["O", 0.6627, 0.7219, 0.0934], ["Al", 0.2207, 0.6329, 0.1564], ["O", 0.9341, 0.4459, 0.9232], ["Al", 0.0967, 0.4016, 0.5901], ["O", 0.1767, 0.2427, 0.2477], ["O", 0.8297, 0.3498, 0.3173], ["O", 0.3679, 0.2921, 0.1054], ["O", 0.8315, 0.2987, 0.6487], ["O", 0.0731, 0.8555, 0.0544], ["O", 0.8523, 0.9427, 0.4215], ["Al", 0.079, 0.8442, 0.209], ["O", 0.2519, 0.8553, 0.4308], ["Al", 0.8133, 0.4509, 0.5887], ["N", 0.1346, 0.3828, 0.4374], ["O", 0.9973, 0.4524, 0.168], ["O", 0.1155, 0.6994, 0.5642], ["Al", 0.1944, 0.6226, 0.6795], ["O", 0.7143, 0.7726, 0.3344], ["O", 0.8236, 0.285, 0.0852], ["O", 0.6553, 0.7924, 0.8157], ["O", 0.9312, 0.0719, 0.0954], ["O", 0.4133, 0.1289, 0.2837], ["Al", 0.6569, 0.4656, 0.8194], ["Al", 0.0591, 0.8378, 0.6287], ["O", 0.9245, 0.8273, 0.2094], ["O", 0.1254, 0.9759, 0.2646], ["La", 0.8238, 0.1415, 0.2648], ["Al", 0.6864, 0.3932, 0.357], ["Al", 0.937, 0.0536, 0.5047], ["La", 0.5723, 0.3265, 0.0767], ["Al", 0.9387, 0.6516, 0.5383], ["Al", 0.1671, 0.9821, 0.4127], ["La", 0.5045, 0.6272, 0.2051], ["O", 0.6266, 0.1634, 0.7042], ["O", 0.7311, 0.4881, 0.1498], ["O", 0.0999, 0.6568, 0.7934], ["O", 0.4173, 0.0063, 0.6169], ["Al", 0.7526, 0.6037, 0.0572], ["O", 0.0578, 0.9472, 0.5171], ["O", 0.7376, 0.0784, 0.9055], ["Al", 0.1798, 0.7189, 0.4188], ["Al", 0.662, 0.6526, 0.4387], ["O", 0.2157, 0.1169, 0.4641], ["O", 0.3703, 0.3493, 0.3742], ["O", 0.9682, 0.5041, 0.5991], ["O", 0.289, 0.6057, 0.4358], ["Al", 0.9235, 0.7976, 0.0563], ["Al", 0.8578, 0.3101, 0.9358], ["O", 0.2133, 0.471, 0.6693], ["Al", 0.4152, 0.868, 0.0988], ["Al", 0.3807, 0.0692, 0.9453], ["N", 0.3724, 0.2543, 0.6606], ["O", 0.0767, 0.2632, 0.6536], ["O", 0.6971, 0.3227, 0.886], ["O", 0.9387, 0.21, 0.8612], ["La", 0.79, 0.9343, 0.7473], ["O", 0.3822, 0.6792, 0.8827], ["La", 0.2259, 0.091, 0.6924], ["O", 0.507, 0.4711, 0.7954], ["Al", 0.0433, 0.4908, 0.02], ["Al", 0.6368, 0.177, 0.8553], ["N", 0.5465, 0.2107, 0.4988], ["La", 0.8875, 0.6253, 0.8162], ["La", 0.4708, 0.8252, 0.7535], ["O", 0.9004, 0.6469, 0.0368], ["O", 0.7919, 0.6018, 0.508], ["Al", 0.4868, 0.1419, 0.6312], ["O", 0.3196, 0.42, 0.8777], ["Al", 0.81, 0.0104, 0.0216], ["Al", 0.9437, 0.2142, 0.711], ["O", 0.489, 0.5068, 0.0457], ["Al", 0.4226, 0.5372, 0.9107], ["N", 0.2504, 0.4952, 0.225], ["Al", 0.1381, 0.3897, 0.1953], ["O", 0.7555, 0.508, 0.7159], ["O", 0.1501, 0.7221, 0.2641], ["O", 0.7079, 0.5651, 0.9205], ["O", 0.3471, 0.9712, 0.8332], ["Al", 0.2759, 0.3157, 0.9802], ["O", 0.1394, 0.6089, 0.0292], ["O", 0.4249, 0.4641, 0.5753], ["Al", 0.1247, 0.2283, 0.4052], ["O", 0.9924, 0.1491, 0.396], ["O", 0.5077, 0.1637, 0.9368], ["O", 0.7203, 0.9833, 0.1437], ["O", 0.6999, 0.3807, 0.5082], ["Al", 0.6603, 0.8176, 0.9688], ["O", 0.258, 0.1708, 0.9284], ["O", 0.5202, 0.8806, 0.9865], ["Al", 0.7014, 0.2368, 0.5731], ["O", 0.782, 0.1287, 0.495], ["O", 0.9192, 0.769, 0.6502], ["Al", 0.338, 0.2533, 0.2521], ["O", 0.3228, 0.9874, 0.0674], ["O", 0.6559, 0.9249, 0.5955], ["O", 0.9727, 0.7211, 0.4086], ["Al", 0.7126, 0.992, 0.475], ["O", 0.1371, 0.8984, 0.7409], ["La", 0.1252, 0.089, 0.0829], ["Al", 0.5461, 0.1536, 0.3504], ["N", 0.621, 0.0123, 0.3517], ["O", 0.1394, 0.3581, 0.0388], ["N", 0.8237, 0.8646, 0.9566]]}, "structure_after_r2scan": {"lattice_angstrom": [[11.36, -0.049, -0.098], [-0.049, 11.133, 0.23], [-0.098, 0.23, 11.974]], "sites_fractional": [["La", 0.4324, 0.9047, 0.4302], ["Al", 0.641, 0.902, 0.2562], ["Al", 0.4289, 0.3182, 0.5175], ["Al", 0.8702, 0.8014, 0.3467], ["La", 0.2163, 0.7877, 0.9109], ["O", 0.3378, 0.7286, 0.1118], ["O", 0.623, 0.5333, 0.3434], ["O", 0.3378, 0.6824, 0.6466], ["O", 0.6211, 0.2734, 0.2798], ["Al", 0.8515, 0.4087, 0.1627], ["O", 0.935, 0.0656, 0.6641], ["Al", 0.404, 0.6164, 0.5309], ["O", 0.4978, 0.8421, 0.2328], ["N", 0.5218, 0.716, 0.4848], ["Al", 0.368, 0.4032, 0.715], ["Al", 0.257, 0.4614, 0.3768], ["O", 0.6427, 0.7249, 0.0763], ["Al", 0.2188, 0.6314, 0.1559], ["O", 0.9388, 0.4369, 0.9181], ["Al", 0.1024, 0.3999, 0.5925], ["O", 0.1772, 0.2417, 0.254], ["O", 0.8351, 0.3554, 0.2991], ["O", 0.3695, 0.2751, 0.1113], ["O", 0.8286, 0.2964, 0.6539], ["O", 0.0687, 0.8613, 0.0574], ["O", 0.8555, 0.9339, 0.4261], ["Al", 0.0761, 0.8449, 0.2063], ["O", 0.2346, 0.8526, 0.4242], ["Al", 0.8149, 0.4537, 0.5879], ["N", 0.1385, 0.3819, 0.4481], ["O", 0.0025, 0.4393, 0.1491], ["O", 0.1148, 0.6983, 0.5712], ["Al", 0.1998, 0.6227, 0.6831], ["O", 0.7169, 0.7716, 0.3289], ["O", 0.8088, 0.2905, 0.0744], ["O", 0.6351, 0.8341, 0.8355], ["O", 0.929, 0.0866, 0.11], ["O", 0.4166, 0.1199, 0.2983], ["Al", 0.6552, 0.4766, 0.8075], ["Al", 0.061, 0.8357, 0.6376], ["O", 0.9208, 0.8194, 0.2094], ["O", 0.1117, 0.9787, 0.2676], ["La", 0.8321, 0.1392, 0.2774], ["Al", 0.6967, 0.3952, 0.3512], ["Al", 0.9363, 0.05, 0.5162], ["La", 0.5812, 0.3085, 0.076], ["Al", 0.9438, 0.655, 0.5428], ["Al", 0.1508, 0.9848, 0.4123], ["La", 0.5084, 0.6121, 0.1922], ["O", 0.6293, 0.15, 0.7116], ["O", 0.7252, 0.4968, 0.1362], ["O", 0.1096, 0.6515, 0.7953], ["O", 0.4177, 0.9979, 0.6109], ["Al", 0.7405, 0.6134, 0.0362], ["O", 0.0592, 0.9474, 0.5283], ["O", 0.7225, 0.1058, 0.9322], ["Al", 0.1588, 0.7136, 0.4153], ["Al", 0.6591, 0.6557, 0.4334], ["O", 0.2224, 0.1131, 0.4606], ["O", 0.3716, 0.3443, 0.3766], ["O", 0.9708, 0.5014, 0.6001], ["O", 0.2791, 0.6059, 0.433], ["Al", 0.9164, 0.8049, 0.0582], ["Al", 0.8478, 0.3019, 0.9302], ["O", 0.2195, 0.4679, 0.6717], ["Al", 0.4111, 0.8715, 0.1118], ["Al", 0.3904, 0.0484, 0.9473], ["N", 0.3804, 0.2494, 0.6606], ["O", 0.0812, 0.2616, 0.6657], ["O", 0.6919, 0.3326, 0.8746], ["O", 0.9283, 0.1985, 0.8594], ["La", 0.7833, 0.9628, 0.769], ["O", 0.3826, 0.6796, 0.8752], ["La", 0.2295, 0.0873, 0.6965], ["O", 0.5039, 0.4821, 0.7826], ["Al", 0.0545, 0.4766, 0.008], ["Al", 0.6229, 0.1883, 0.8525], ["N", 0.5519, 0.2097, 0.505], ["La", 0.8985, 0.622, 0.8132], ["La", 0.4773, 0.8204, 0.7251], ["O", 0.8911, 0.6553, 0.0235], ["O", 0.7953, 0.6093, 0.5019], ["Al", 0.4919, 0.1342, 0.6318], ["O", 0.3266, 0.4087, 0.8731], ["Al", 0.8026, 0.0312, 0.0401], ["Al", 0.9455, 0.2128, 0.7161], ["O", 0.494, 0.4934, 0.0326], ["Al", 0.4248, 0.5326, 0.9031], ["N", 0.2567, 0.4898, 0.2252], ["Al", 0.1474, 0.3835, 0.1819], ["O", 0.7551, 0.5148, 0.706], ["O", 0.1499, 0.7183, 0.2581], ["O", 0.7064, 0.5783, 0.9016], ["O", 0.3562, 0.9609, 0.8309], ["Al", 0.2911, 0.2999, 0.977], ["O", 0.1422, 0.6041, 0.0292], ["O", 0.4279, 0.4637, 0.5696], ["Al", 0.1301, 0.2294, 0.4067], ["O", 0.9973, 0.1445, 0.4075], ["O", 0.494, 0.1765, 0.9302], ["O", 0.7145, 0.9983, 0.1601], ["O", 0.7201, 0.3765, 0.4952], ["Al", 0.6452, 0.8503, 0.9794], ["O", 0.259, 0.1559, 0.9269], ["O", 0.5121, 0.9275, 0.0106], ["Al", 0.7069, 0.2331, 0.5712], ["O", 0.7857, 0.1196, 0.5035], ["O", 0.9203, 0.7651, 0.652], ["Al", 0.3411, 0.2484, 0.2574], ["O", 0.3063, 0.9778, 0.0666], ["O", 0.6705, 0.9169, 0.613], ["O", 0.9874, 0.7184, 0.4097], ["Al", 0.7152, 0.9756, 0.4863], ["O", 0.1366, 0.8967, 0.7473], ["La", 0.1268, 0.0929, 0.0813], ["Al", 0.5512, 0.1546, 0.3621], ["N", 0.6218, 0.0072, 0.3673], ["O", 0.1534, 0.3464, 0.0348], ["N", 0.812, 0.8884, 0.9731]]}, "run_times": ["r²SCAN and HSE06 on the channel's crystal in our DFT code (4 atoms): 11 s on 16 vCPUs (Intel Xeon).", "melt, quench and vibrations of the glass with PET-MAD, 6 runs (119 atoms): 2,115 to 2,986 s each on 4 vCPUs (AMD EPYC).", "r²SCAN relaxation of the glass in our DFT code, 6 runs (119 atoms): 198 to 490 s each on 16 vCPUs (AMD EPYC, Intel Xeon).", "levels of the glass in our DFT code, once with HSE06 and twice with dielectric-dependent PBE0, 6 runs (119 atoms): 225 to 954 s each on 16 vCPUs (AMD EPYC, Intel Xeon).", "melt and quench of the insulator on the channel with PET-MAD, 10 runs (298 atoms): 746 to 1,863 s each on 16 vCPUs (AMD EPYC, Intel Xeon).", "r²SCAN relaxation of the stack in our DFT code, 10 runs (388 atoms): 363 to 1,277 s each on 16 vCPUs (AMD EPYC, Intel Xeon)."]}